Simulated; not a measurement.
{"formula": "Sr2BiRhO6", "space_group": "C2/m", "property": "band gap under pressure", "method": {"name": "r²SCAN, from cells of slightly less and more volume with the shape and atoms relaxed, at 0 K", "program": "dft", "known_error": "In our tests of r²SCAN on nine mostly stiff crystals without moments, the gap's dE/d ln V was on average 1.0 eV from the measured one and its dE/dP 7 meV per GPa, though a soft crystal's error per GPa can be many times that."}, "notes": ["The slopes leave out spin–orbit coupling, which can change them."], "caution": "The crystal's structure or ground state is in some doubt; see the notes after the results.", "structure": {"cell": {"a": 9.889, "b": 5.708, "c": 5.858, "beta": 125.34}, "sites": [["Sr", "4i", 0.2459, 0, 0.7351], ["Bi", "2a", 0, 0, 0], ["Rh", "2d", 0, 0.5, 0.5], ["O", "4i", 0.2575, 0, 0.1673], ["O", "8j", 0.053, 0.2551, 0.3087]], "relaxed_in": "r²SCAN", "starting_structure": "a calculated one, made by putting other elements into a structure from the Materials Project or the Crystallography Open Database and relaxing it with the learned potential PET-OMat"}, "values": {"gap_slope_with_pressure_meV_per_GPa": 17.5, "gap_slope_with_log_volume_eV": -2.41, "least_direct_gap_slope_with_log_volume_eV": -2.73, "hydrostatic_bulk_modulus_GPa": 138}, "ground_state": {"method": "r²SCAN", "program": "dft", "energy_above_hull_meV_per_atom": 38, "band_gap_eV": 0.14, "band_gap_with_spin_orbit_eV": 0.19, "magnetic_order": "none"}, "notes_on_the_results": {"notes": ["With 1% less and more volume (steps of 0.01 in ln V), and the shape and atoms relaxed, the pressure changes by +1.41 and −1.34 GPa, which is a bulk modulus of 138 GPa. Each 1% of volume changes a by 0.31%, b by 0.41% and c by 0.23%, and the angles too.", "The r²SCAN gap changes by +25 meV when squeezed and by −24 meV when stretched, so dE/d ln V is −2.41 eV and dE/dP is 17.5 meV per GPa.", "The least direct gap changes by +28 meV when squeezed and by −27 meV when stretched, so its dE/d ln V is −2.73 eV and its dE/dP is 19.8 meV per GPa.", "The remaining notes are on the crystal's structure and ground state.", "In r²SCAN, a gap as narrow as this crystal's is often half the real one, or less."]}, "run_times": {"this_property": ["r²SCAN relaxation in a fixed cell, 7 runs (10 atoms, 300 k-points): from 10 s (2 steps) to 14 s (4 steps) on 16 vCPUs (AMD EPYC), summing to 82 s.", "r²SCAN single point with band energies, 3 runs (10 atoms, 180 k-points): from 11 s to 15 s (both of those: bands at 260 k-points) on 16 vCPUs (AMD EPYC), summing to 37 s.", "Together these used 32 vCPU-minutes."]}}